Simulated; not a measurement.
{"formula": "LuMn2Ge2", "space_group": "I4/mmm", "property": "optical response and colour of a metal", "method": {"name": "r²SCAN", "program": "dft", "known_error": "In our tests on 21 metals, its reflectance near 633 nm missed the measured one by 4 percentage points in the median, but by 19 to 28 in copper, TiN and AuAl₂, and in an earlier test by 38 in VN."}, "notes": ["The spectrum is that of independent particles, without local fields or spin–orbit coupling. The free electrons' damping isn't calculated, but taken as 0.1 eV. The transitions between bands are smeared by 0.1 eV, and their lifetimes, which would smooth peaks and dips, are left out.", "A reflectance is a flat surface's at normal incidence, and the colour is that of its mirror reflection in daylight. They and ε are means over polarisations. The film is free-standing and has that mean ε, and the sunlight is AM1.5G. The sphere is far smaller than the wavelength, and a value for a range is a mean over photon energy.", "These are the figures of the magnetic order that is given, and can change much with that order. The plasma energy and colour can be far off if the moments are false. Its magnetic order, with its orbitals, has less symmetry than the structure, and so adds to any difference between polarisations. Domains, or warmth, would average that part out.", "The lowest plasmon is taken as the first energy at which ε₁ rises through zero with an ε₂ under 2, or under 5 if that zero is sharp. The strongest peak of energy loss can lie far higher. Over 8 eV ε₁ often grazes zero, so the plasmon can be many eV wide, and another zero could have counted. Its energy hasn't been tested against measurement.", "The remaining notes are on the crystal's structure and ground state.", "r²SCAN can give a metal moments that are too large, or that the real one lacks, and can choose the wrong order.", "r²SCAN's large moments on Mn made several metals' volumes over 5% too large in our tests."], "caution": "The crystal's structure or ground state is in some doubt; see the notes after the results.", "values": {"unscreened_plasma_energy_of_free_electrons_eV": 2.48, "polarisation_of_plasmon_and_onset": "across c", "lowest_plasmon_eV": 16.92, "interband_onset_eV": null, "reflectance_percent": {"450 nm": 46, "550 nm": 45, "633 nm": 47, "650 nm": 48}, "permittivity_at_633_nm": {"ε1": 3.8, "ε2": 16}, "interband_ε2": {"0.5 eV": 47, "0.75 eV": 26, "1 eV": 26, "1.25 eV": 22, "1.5 eV": 22, "2 eV": 16, "3 eV": 14, "5 eV": 9.4}, "colour_CIELAB": {"L*": 73, "a*": 0, "b*": -1, "C*": 1}, "sunlight_absorbed_by_an_opaque_piece_percent": 50, "daylight_through_a_10_nm_film_percent": 28, "width_of_hyperbolic_range_eV": null, "absorption_of_a_small_sphere_in_water_um2_per_um3": {"400 to 700 nm": 14, "700 to 1350 nm": 5.7}, "mean_interband_ε2_from_800_to_2500_nm": 26}, "structure": {"cell": {"a": 3.974, "c": 10.921}, "sites": [["Lu", "2a", 0, 0, 0], ["Mn", "4d", 0, 0.5, 0.25], ["Ge", "4e", 0, 0, 0.3875]], "relaxed_in": "r²SCAN", "starting_structure": "a calculated one from the Materials Project"}, "ground_state": {"method": "r²SCAN", "program": "dft", "energy_above_hull_meV_per_atom": 0, "magnetic_order": "antiferromagnetic"}, "notes_on_the_results": {"notes": ["The free electrons' plasma energy is 2.48 eV (2.6 across c and 2.2 along c). The plasmon is given for light polarised across c, where the crystal conducts best. That polarisation's ε₁ first rises through zero at 0.82 eV, but with an ε₂ of 24 that is too damped to count as a plasmon. The lowest zero that is sharp, or has little loss, is the plasmon at 16.92 eV.", "For light polarised across c, the ε₂ of the transitions between bands is already over 1 at 0.3 eV, the lowest energy that is looked at, so no onset is given. A clear window, in which it stays under 1 just above the plasmon, is looked for only where the plasmon lies under 5 eV.", "At 633 nm, by axis, ε is 3.8 + 13i across c and 3.6 + 23i along c. Depending on the polarisation, the reflectance runs from 41 to 54%, a contrast of 12 points by the unrounded values.", "The absorption of a small sphere of it in water has no strong, clear peak between 0.5 and 5 eV, but rises to 48 μm² per μm³ by 5 eV. The sphere's plasmon needs ε₁ near −3.5 and a small ε₂.", "From 4.18 eV to 6.00 eV, ε₁ is negative for one polarisation and positive for another, and that is the widest of several such stretches. But to count as hyperbolic it has to be larger in size than ε₂ in both, and no such range is 0.05 eV wide. Within that stretch it comes nearest at 4.64 eV, where ε is 1.2 + 9.5i across c and −0.98 + 10i along c.", "The order of its spins splits polarisations that the structure makes alike, so its contrast between polarisations and any hyperbolic range may owe something to that order, and aren't given as values.", "The remaining notes are on the crystal's structure and ground state.", "In its magnetic order, a distortion strains the crystal by up to 0.9% and shifts atoms by up to 0.02 Å, which is averaged out in the structure that is given."]}, "run_times": {"this_property": ["r²SCAN single point with independent-particle optics (10 atoms, 588 k-points, 82 empty bands, spin-polarised): 73 min on 16 vCPUs (AMD EPYC)."]}}